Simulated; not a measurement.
{"material": "KSbO₃/KNbO₃ on AgTa₀.₂₅Nb₀.₇₅O₃(001)", "family": "junctions of perovskite oxides", "design": {"substrate": "AgTa0.25Nb0.75O3", "face": "001", "first": "KSbO3", "second": "KNbO3"}, "method": "PAW at 520 eV. Each layer is relaxed in r²SCAN as a strained bulk crystal. Its band edges are those of a dielectric-dependent hybrid, which is PBE0 with its share of exact exchange set once to the inverse of the layer's electronic permittivity in r²SCAN. r²SCAN adds the shifts from a finer k-mesh and from spin–orbit coupling. The potentials at the atoms of an r²SCAN superlattice line up the two layers, whose middles are held while the interfaces relax, and the barriers are the mean of its two interfaces'.", "check_against_measurements": {"summary": "The barrier for holes was compared with five measured junctions (Schafranek et al., 2011; Treske et al., 2015; Baniecki et al., 2017; Kim et al., 2019; Hoffmann et al., 2026), which are too few for a verdict. Two of the five are photoemission values that their authors think 0.3 and 0.4 eV too small, and two more junctions were left out since laboratories disagree. Its mean error was 0.58 eV in a value, more than the measured values' mean size of 0.34 eV, and 0.43 eV in a change between two junctions, which beats predicting no change (0.73 eV) only through one of the five. Two barriers calculated as 1.1 eV were measured as 0.16 and 0.30 eV, and one calculated as −0.54 eV as 0.15 eV. HSE06, which hadn't been chosen beforehand, did better on the same five, with 0.37 eV in a value and 0.16 eV in a change. The barrier for electrons did worse than predicting no change, with a mean error of 1.2 eV on six junctions, whose values were derived from valence offsets and gaps, or from tunnelling fits that their authors call underestimates (Kim et al., 2017 and 2019; Cho et al., 2021). Alloys and the gaps are unchecked.", "properties": {"barrier for holes": {"bar": "missed, with too few cases, an error in a change of 0.43 eV, against a bar of 0.35 and 0.73 for predicting no change, and an error in a value of 0.58 eV, against a bar of 0.17", "least_change_taken_as_resolved": "0.75 eV"}}, "failed": {"barrier for electrons": "an error in a change of 0.83 eV, against a bar of 0.13 and 0.27 for predicting no change"}}, "no_result": "A layer has next to no gap in r²SCAN, so it has no permittivity to set the hybrid by.", "run_times": ["r²SCAN relaxation of a strained layer in the DFT code, 4 runs (20 atoms): 15 to 44 s each on 16 vCPUs (AMD EPYC, Intel Xeon).", "r²SCAN bands and permittivity of a strained layer in the DFT code, with no result: 14 s on 16 vCPUs (Intel Xeon).", "r²SCAN bands and permittivity of a strained layer in the DFT code (20 atoms): 78 s on 16 vCPUs (AMD EPYC).", "r²SCAN relaxation of the superlattice (120 atoms): 387 s on 16 vCPUs (Intel Xeon)."]}